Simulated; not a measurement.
{"formula": "Ti2NiAs2", "space_group": "P6_3/mmc", "property": "optical response and colour of a metal", "method": {"name": "r²SCAN", "program": "dft", "known_error": "In our tests on 21 metals, its reflectance near 633 nm missed the measured one by 4 percentage points in the median, but by 19 to 28 in copper, TiN and AuAl₂, and in an earlier test by 38 in VN."}, "notes": ["The spectrum is that of independent particles, without local fields or spin–orbit coupling. The free electrons' damping isn't calculated, but taken as 0.1 eV. The transitions between bands are smeared by 0.1 eV, and their lifetimes, which would smooth peaks and dips, are left out.", "A reflectance is a flat surface's at normal incidence, and the colour is that of its mirror reflection in daylight. They and ε are means over polarisations. The film is free-standing and has that mean ε, and the sunlight is AM1.5G. The sphere is far smaller than the wavelength, and a value for a range is a mean over photon energy.", "The lowest plasmon is taken as the first energy at which ε₁ rises through zero with an ε₂ under 2, or under 5 if that zero is sharp. The strongest peak of energy loss can lie far higher. Over 8 eV ε₁ often grazes zero, so the plasmon can be many eV wide, and another zero could have counted. Its energy hasn't been tested against measurement."], "structure": {"cell": {"a": 3.838, "c": 12.012}, "sites": [["Ti", "4f", "1/3", "2/3", 0.6103], ["Ni", "2b", 0, 0, 0.25], ["As", "2a", 0, 0, 0], ["As", "2c", "1/3", "2/3", 0.25]], "relaxed_in": "r²SCAN", "starting_structure": "a calculated one from the Alexandria database"}, "values": {"unscreened_plasma_energy_of_free_electrons_eV": 1.94, "polarisation_of_plasmon_and_onset": "none, as they are those of the mean ε", "lowest_plasmon_eV": 19.25, "interband_onset_eV": null, "reflectance_percent": {"450 nm": 43, "550 nm": 52, "633 nm": 49, "650 nm": 49}, "permittivity_at_633_nm": {"ε1": 4.7, "ε2": 19}, "interband_ε2": {"0.5 eV": 73, "0.75 eV": 50, "1 eV": 36, "1.25 eV": 27, "1.5 eV": 22, "2 eV": 19, "3 eV": 14, "5 eV": 8.0}, "colour_CIELAB": {"L*": 77, "a*": -5, "b*": 7, "C*": 9}, "sunlight_absorbed_by_an_opaque_piece_percent": 46, "daylight_through_a_10_nm_film_percent": 24, "width_of_hyperbolic_range_eV": 0.0, "absorption_of_a_small_sphere_in_water_um2_per_um3": {"400 to 700 nm": 15, "700 to 1350 nm": 5.6}, "mean_interband_ε2_from_800_to_2500_nm": 39}, "ground_state": {"method": "r²SCAN", "program": "dft", "energy_above_hull_meV_per_atom": 67, "magnetic_order": "none"}, "notes_on_the_results": {"notes": ["The free electrons' plasma energy is 1.94 eV (1.9 across c and 2.0 along c). The mean ε₁ first rises through zero at 0.13 eV, but with an ε₂ of 227 that is too damped to count as a plasmon. The lowest zero that is sharp, or has little loss, is the plasmon at 19.25 eV.", "Up to 8 eV, the mean ε₂ of the transitions between bands has local peaks of 13 at 4.4 eV and 10 at 6.8 eV. It is already over 1 at 0.3 eV, the lowest energy that is looked at, so no onset is given. A clear window, in which it stays under 1 just above the plasmon, is looked for only where the plasmon lies under 5 eV.", "The absorption of a small sphere of it in water has no strong, clear peak between 0.5 and 5 eV, but rises to 56 μm² per μm³ by 5 eV. The sphere's plasmon needs ε₁ near −3.5 and a small ε₂.", "From 0.53 eV to 1.61 eV, ε₁ is negative for one polarisation and positive for another, and that is the widest of several such stretches. But to count as hyperbolic it has to be larger in size than ε₂ in both, and no such range is 0.05 eV wide. Within that stretch it comes nearest at 0.80 eV, where ε is 7.0 + 45i across c and −8.3 + 54i along c."]}, "run_times": {"this_property": ["r²SCAN single point with independent-particle optics (10 atoms, 484 k-points, 150 bands, k·p interpolation between the k-points): 97 s on 4 vCPUs (Intel Xeon)."]}}